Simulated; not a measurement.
{"formula": "Y6ZnSe5", "space_group": "C2/m", "property": "plasma frequency and Fermi velocity", "method": {"name": "r²SCAN", "program": "The DFT code and BoltzTraP2 26.3.1", "known_error": "In our tests on 28 metals, its plasma frequencies missed the measured ones by 13% in the median and were mostly too high, most of all in the magnets Fe and FeSn, at 1.7 and 2.6 times the measured."}, "notes": ["BoltzTraP2 interpolated the bands from 595 irreducible k-points. The sums over the Fermi surface are at 300 K, without spin–orbit coupling. The plasma frequency is Drude's, unscreened. All electrons are taken to have one mean free path λ, which isn't calculated. Correlations that make electrons heavier are left out."], "structure": {"cell": {"a": 7.099, "b": 12.286, "c": 7.097, "beta": 109.46}, "sites": [["Y", "4i", 0.2405, 0, 0.7571], ["Y", "8j", 0.2411, 0.1609, 0.2414], ["Zn", "2a", 0, 0, 0], ["Se", "2d", 0, 0.5, 0.5], ["Se", "4g", 0, 0.3343, 0], ["Se", "4h", 0, 0.1717, 0.5]], "relaxed_in": "r²SCAN", "starting_structure": "a calculated one from the Alexandria database"}, "values": {"plasma_frequency_eV": 3.34, "rms_fermi_velocity_1e5_m_per_s": 5.76, "resistivity_times_mean_free_path_1e-16_ohm_m2": 25.9, "lowest_plasma_frequency_eV": 3.13, "highest_plasma_frequency_eV": 3.47, "resistivity_times_mean_free_path_along_best_axis_1e-16_ohm_m2": 23.7, "resistivity_times_mean_free_path_along_worst_axis_1e-16_ohm_m2": 30.3}, "ground_state": {"method": "r²SCAN", "program": "dft", "energy_above_hull_meV_per_atom": 0, "magnetic_order": "none"}, "notes_on_the_results": {"notes": ["The plasma frequency is 3.47 eV along b, 3.42 at 14° from [10−1] and 3.13 at 14° from [101], with a root mean square of 3.34. On their own k-mesh, these sums have 0.31 states per eV and atom at the Fermi level.", "The resistivity times λ is 23.7 × 10⁻¹⁶ Ω m² along b, 24.6 at 11° from [10−1] and 30.3 at 11° from [101], with a harmonic mean of 25.9."]}, "run_times": {"this_property": ["r²SCAN single point with band energies, 5 runs (12 atoms, 180 k-points): from 12 s (bands at 84 k-points) to 26 s (bands at 595 k-points) on 16 vCPUs (AMD EPYC), summing to 1.7 min.", "BoltzTraP2, band interpolation and Boltzmann transport, 3 runs (12 atoms, 5 bands): from 4 s (214 irreducible k-points) to 7 s (595 irreducible k-points) on 4 vCPUs (Intel Xeon), summing to 16 s.", "Together these used 28 vCPU-minutes."]}}